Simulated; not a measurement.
{"formula": "LiCeBe2H8", "space_group": "P-3", "property": "effective masses", "method": {"name": "r²SCAN without spin–orbit coupling or phonons, as the bare bands' conductivity masses, averaged over each edge's carriers at 300 K", "program": "The DFT code and BoltzTraP2 26.3.1"}, "notes": ["A carrier's mass is the harmonic mean over directions.", "The distance to the next band is the least at one k-point, among the states within 0.1 eV of the edge.", "A density-of-states mass is that of one band with both spins which would hold as many carriers.", "The moments are held in their order, which a real crystal may have lost at 300 K. Another order, even of nearly the same energy, can halve or double a heavy mass.", "Values are capped at 50 mₑ. A heavier mass is only rough, and the interpolation's noise can make it far too light.", "The remaining notes are on the crystal's structure and ground state.", "r²SCAN leaves the 4f electron of trivalent Ce at the Fermi level, which can make an insulator a metal. A partly filled 4f shell has several states in r²SCAN, and a calculation can end in one that is up to 0.1 eV per atom above the lowest.", "r²SCAN can choose the wrong magnetic order, or give one to a crystal that really has none."], "caution": "Some of these results are doubtful; see the notes after them.", "structure": {"cell": {"a": 4.458, "c": 6.621}, "sites": [["Li", "1a", 0, 0, 0], ["Ce", "1b", 0, 0, 0.5], ["Be", "2d", "1/3", "2/3", 0.2522], ["H", "2d", "1/3", "2/3", 0.4781], ["H", "6g", 0.067, 0.3286, 0.2071]], "relaxed_in": "r²SCAN", "starting_structure": "a calculated one from the Alexandria database"}, "values": {"electron_mass_mₑ": 46, "electron_masses_by_direction_mₑ": {"in the ab plane": 34, "along c": "over 50"}, "electron_density_of_states_mass_mₑ": 25, "effective_density_of_conduction_states_at_300_K_per_cm3": 3.2e+21, "conduction_bottom_at": "M", "distance_to_the_next_conduction_band_of_its_spin_eV": 0.03, "distance_to_the_conduction_bottom_of_the_other_spin_eV": 0.62, "hole_mass_mₑ": "over 50", "hole_masses_by_direction_mₑ": {"in the ab plane": "over 50", "along c": "over 50"}, "hole_density_of_states_mass_mₑ": 27, "effective_density_of_valence_states_at_300_K_per_cm3": 3.6e+21, "valence_top_at": "Γ", "distance_to_the_next_valence_band_of_its_spin_eV": 2.21, "distance_to_the_valence_top_of_the_other_spin_eV": 2.24}, "ground_state": {"method": "r²SCAN", "program": "dft", "energy_above_hull_meV_per_atom": 0, "magnetic_order": "ferromagnetic", "kind_of_order_is_decided_in_this_method": false}, "notes_on_the_results": {"notes": ["Electrons, whose edge lies at M: 34.2 mₑ in the ab plane and 130 along c, with a harmonic mean of 45.5. Their density-of-states mass, that of one band with both spins which would hold as many carriers as all their valleys do, is 25.4 mₑ. At the edge's own wavevector, the next band of its spin lies 0.13 eV higher. Among the states within 0.1 eV of the edge, that vertical distance falls to about 0.03 eV. The other spin's edge lies about 0.62 eV higher.", "Holes, whose edge lies at Γ: 200 mₑ in the ab plane and 7600 along c, with a harmonic mean of 300. Their density-of-states mass, that of one band with both spins which would hold as many carriers as all their valleys do, is 27.4 mₑ. At the edge's own wavevector, the next band of its spin lies 2.48 eV lower. Among the states within 0.1 eV of the edge, that vertical distance falls to about 2.21 eV. The other spin's edge lies about 2.24 eV lower.", "HSE06 puts the conduction bottom at A, so the electrons' masses may differ from these.", "HSE06 puts the valence top at A, so the holes' masses may differ from these.", "The gap of these bands, 0.92 eV, is well under HSE06's, 3.39, so their edges may be other states than the real ones, or have other shapes.", "The conduction band may be cerium's 4f, which r²SCAN misplaces.", "The remaining notes are on the crystal's structure and ground state.", "The magnetic order is undecided, since the lowest states are too close to rank with confidence.", "Beside the open 4f shell of trivalent Ce, the gap in r²SCAN usually opens at the 4f levels, and one of this size was typically a third of HSE06's in our tests."], "on_the_method": {"known_error": "We have no test on magnets or on bands as narrow as its electrons' and holes', whose masses depend strongly on the functional, and whose real carriers often hop as small polarons."}}, "run_times": {"this_property": ["r²SCAN single point with band energies, 5 runs (12 atoms, 384 k-points, spin-polarised): from 9 s (bands at 55 k-points) to 29 s (bands at 320 k-points) on 16 vCPUs (Intel Xeon), summing to 88 s.", "BoltzTraP2, band interpolation and Boltzmann transport (12 atoms, 4 bands, 103 irreducible k-points): 4 s on 4 vCPUs (AMD EPYC).", "Together these used 24 vCPU-minutes."]}}